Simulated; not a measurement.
{"formula": "Tl2Ra3O5Cl2", "space_group": "I4/mmm", "property": "orbital make-up of the electronic states", "method": {"name": "r²SCAN, with Löwdin's projections of the states", "program": "our DFT code", "known_error": "In our tests on 61 crystals, our DFT code and VASP agreed within 0.05 eV on a centre and 1 point on a share nine times in ten, but another choice of orbitals often changes a share by 10 to 60% of itself, and typically moves a centre by 0.1 eV, or by 0.3 for an early metal's d and 0.7 for a metal's p."}, "notes": ["Our DFT code projects the states on free atoms' orbitals, made orthogonal by Löwdin's method, and our own script averages over energy, so counts and shares are approximate.", "A shell's centre is the mean energy of the middle 80% of its filled states, over all its element's atoms, and its marks are the means around their 10% and 90% points. Its count includes its share of the bonds, so a formally empty shell has one too.", "What a shell has below the lowest energy that is counted, as in the 2s bands of N, O and F, is left out, so its count can be short.", "Energies are from the Fermi level, and states are counted down to −12 eV, or −17 for Tl 6s. A shell may have gaps between its marks, so its centre is a mean and needn't be a level. Weight in a distant band can pull a mark far out, and the centre too.", "Densities of states are of both spins, and are converged to about 5%, except beside narrow peaks and in dips. Those at the Fermi level are averaged over about 0.1 eV, so beside a steep edge they take in its tail.", "The rest of the states lies in shells that aren't named, such as most elements' outer s, or in no orbital, as between the atoms. Most metals' empty p shells aren't projected on, so their neighbours' counts and shares take in part of that weight.", "The empty d shell of Ra is projected on for the shares, and not for the counts.", "The d shell of Ra is wide enough to take in part of the neighbours' states, so its weight at the Fermi level can be too high.", "These states are calculated without spin–orbit coupling, which would split Tl 6p.", "The remaining notes are on the crystal's structure and ground state.", "Nearly all the compounds of Ra from which the hull is built are copies of like elements' compounds, so a missing competing phase is likelier than usual."], "values": {"filled_shells": {"Tl 6s": {"electrons_per_atom": 0.8, "centre_eV": -5.77, "lower_mark_eV": -7.5, "upper_mark_eV": -3.5}, "Tl 6p": {"electrons_per_atom": 0.8, "centre_eV": -3.47, "lower_mark_eV": -8.9, "upper_mark_eV": -1.7}, "O 2p": {"electrons_per_atom": 5.1, "centre_eV": -1.92, "lower_mark_eV": -5.3, "upper_mark_eV": -1.1}, "Cl 3p": {"electrons_per_atom": 5.7, "centre_eV": -3.14, "lower_mark_eV": -3.8, "upper_mark_eV": -2.4}}, "states_at_the_fermi_level_per_eV_per_atom": 0.071, "mean_states_per_eV_per_atom_in_ranges_from_the_fermi_level": {"−1.5 to 0 eV": 0.59, "−0.3 to 0 eV": 0.083, "0 to 0.3 eV": 0.031, "0 to 1.5 eV": 0.032}, "shares_at_the_fermi_level_percent": {"O 2p": 75, "Tl 6s": 9, "Cl 3p": 2, "Tl 6p": 1, "the rest": 13}, "states_at_the_fermi_level_per_eV_per_atom_of_its_element": {"Tl 6s": 0.039, "Tl 6p": 0.004, "Ra 6d": 0.001, "O 2p": 0.13, "Cl 3p": 0.008}}, "structure": {"cell": {"a": 4.416, "c": 25.982}, "sites": [["Tl", "4e", 0, 0, 0.4166], ["Ra", "2a", 0, 0, 0], ["Ra", "4e", 0, 0, 0.1619], ["O", "2b", 0, 0, 0.5], ["O", "8g", 0, 0.5, 0.0942], ["Cl", "4e", 0, 0, 0.2938]], "relaxed_in": "r²SCAN", "starting_structure": "a calculated one, made by putting other elements into a structure from the Materials Project or the Crystallography Open Database, with its cell estimated from like compounds, by learned potentials and a fit to DFT's volumes"}, "ground_state": {"method": "r²SCAN", "program": "our DFT code", "energy_above_hull_meV_per_atom": 0, "magnetic_order": "none"}, "notes_on_the_results": {"notes": ["Within 1.5 eV of the Fermi level the density of states, per eV and atom and averaged over about 0.1 eV, is highest (1.83) at −1.45 eV. It stays above half of that from −1.88 to −1.02 eV, which reaches beyond those 1.5 eV. Within 1.5 eV of the Fermi level it is lowest (0.017) at +0.25 eV."]}, "run_times": {"this_property": ["Our DFT code, r²SCAN single point with density of states, 2 runs (12 atoms, 8×8×8 k-mesh, 15×15×15 k-mesh for the density of states): 58 to 71 s each on 16 vCPUs (Intel Xeon).", "Of these, the runs added for the analysis of the shells (methods run: r²SCAN) used 15 vCPU-minutes.", "Of these, the runs added for the analysis of the Fermi level (methods run: r²SCAN) used 19 vCPU-minutes.", "A calculation may also rest on runs that weren't added for it."]}}